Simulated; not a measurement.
{"formula": "CaIrPtAl2", "space_group": "P4/nmm", "property": "Bader charges", "method": {"name": "r²SCAN, with Bader's analysis of the density", "program": "our DFT code", "known_error": "In our tests on over 100 crystals, our DFT code's and VASP's mean charges of an element differed by 0.01 e in the median, and by about 0.3 e at most, in perchlorates, where our DFT code's match a calculation with all the electrons."}, "notes": ["Sites are numbered by element in the order of the structure's list, and are given only where an element's atoms differ by 0.05 e or more.", "A Bader charge is not an oxidation state: in a salt it's usually smaller, and in an alloy it also counts how the atoms share the space.", "Our own script averages the atoms' charges, and gives any maximum of the density on a bond between two like atoms of a non-metal or metalloid to those atoms.", "Electrons between the atoms, as in an electride, count as an atom's unless the density has a maximum there.", "The values leave out spin–orbit coupling."], "structure": {"origin_choice": 2, "cell": {"a": 4.284, "c": 10.022}, "sites": [["Ca", "2c", 0.25, 0.25, 0.2316], ["Ir", "2a", 0.75, 0.25, 0], ["Pt", "2c", 0.25, 0.25, 0.6304], ["Al", "2b", 0.75, 0.25, 0.5], ["Al", "2c", 0.25, 0.25, 0.8808]], "relaxed_in": "r²SCAN", "starting_structure": "a calculated one from the Open Quantum Materials Database"}, "values": {"mean_charges_e": {"Ca": 1.45, "Ir": -2.19, "Pt": -3.12, "Al": 1.93}, "charges_of_unlike_sites_e": {"Al1": 1.88, "Al2": 1.99}, "mean_basin_volumes_Å3": {"Ca": 13.3, "Ir": 27.9, "Pt": 37.1, "Al": 6.8}}, "ground_state": {"method": "r²SCAN", "program": "our DFT code", "energy_above_hull_meV_per_atom": 35, "magnetic_order": "none"}, "run_times": {"this_property": ["Our DFT code, r²SCAN single point with Bader charges (10 atoms, 486 k-points): 35 s on 4 vCPUs (AMD EPYC)."]}}